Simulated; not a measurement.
{"formula": "Gd", "space_group": "P6_3/mmc", "property": "relaxed structure and ground state", "method": {"name": "vdW-DF3-opt2", "program": "VASP 6.6.1", "in_general": "The crystal is relaxed with density functional theory in VASP, a plane-wave PAW code, using vdW-DF3-opt2, a nonlocal van der Waals functional, with spin. DFT starts from a learned potential's guess (PET-MAD or PET-OMat) where that lies near the starting structure, and from the starting structure too where the guess goes far. A few collinear magnetic orders are tried wherever a moment survives, and the relaxation keeps the starting symmetry unless such an order lowers it. All this is at 0 K, for perfectly ordered crystals, without zero-point energy, spin–orbit coupling or a Hubbard U. VASP gives the energies, forces and stresses, and our own optimiser moves the atoms and the cell, with the stress corrected for the finite cutoff."}, "structure": {"cell": {"a": 3.57, "c": 5.691}, "sites": [["Gd", "2c", "1/3", "2/3", 0.25]], "relaxed_in": "vdW-DF3-opt2", "starting_structure": "a measured one from the Crystallography Open Database", "before_relaxation": {"space_group": "P6_3/mmc", "cell": {"a": 3.636, "c": 5.783}, "sites": [["Gd", "2c", "1/3", "2/3", 0.25]]}}, "values": {"volume_Å3_per_atom": 31.41, "density_g_per_cm3": 8.31, "formation_energy_eV_per_atom": 0.0, "band_gap_eV": 0.0, "magnetic_order": "antiferromagnetic", "net_spin_moment_μB_per_formula_unit": 0.0, "largest_atomic_spin_moment_μB": 7.21}, "measured": ["Measured at an unlisted temperature: a = 3.636 Å and c = 5.783 Å (Spedding et al., Acta Crystallographica, 1956; COD 9010991). The relaxed volume is 5.1% smaller."], "notes_on_the_results": {"notes": ["Relaxed Gd: space group P6_3/mmc, 2 atoms in the primitive cell, 31.41 Å³ per atom, 8.31 g/cm³", "Neighbours: Gd has 12 Gd (6 at 3.51 and 6 at 3.57 Å) [anticuboctahedron].", "Formation energy: 0.000 eV per atom, from hcp Gd (space group P6_3/mmc, antiferromagnetic in vdW-DF3-opt2, unlike the real metal).", "Magnetism: antiferromagnetic, with no net moment. Spins are opposed in all of the Gd–Gd pairs at 3.51 Å and in none at 3.57 Å. The spins form alternating (001) layers, 2.8 Å apart. The moments within atomic spheres, whose radii are about 0.4 of each atom's shortest bond and so grow with it, are Gd ±7.21 μB.", "This is the lowest state found from seven collinear starts. On the structure relaxed from parallel spins, rougher runs with fewer k-points give the states these energies in meV per Gd, by the share of Gd–Gd pairs that are opposed: this order (all at 3.54 Å, none at 3.59 Å and all at 5.04 Å), −16.4; 1/3 at 3.54 Å, 2/3 at 3.59 Å and all at 5.04 Å, −1.9; parallel, 0; half at 3.54 Å, 2/3 at 3.59 Å and half at 5.04 Å, +0.9. With each relaxed and with the full k-points, this state lies 18.3 meV per Gd below parallel spins. The list leaves out further states, from +1.9 up.", "Band gap (vdW-DF3-opt2): none, so it is a metal. The density of states at the Fermi level, averaged over about 0.1 eV, is 1.42 per eV per atom."]}, "run_times": {"this_calculation": ["VASP, vdW-DF3-opt2 single point, 12 runs (spin-polarised, light settings): from 19 s (2 atoms, 100 k-points) to 5.0 min (8 atoms, 252 k-points) on 16 vCPUs, summing to 20 min.", "The learned potential PET-OMat, finite-difference Hessian to precondition DFT's relaxation, 4 runs (2 atoms): 8 to 10 s each on 4 vCPUs (AMD EPYC), summing to 36 s.", "VASP, vdW-DF3-opt2 relaxation, 4 runs (2 atoms, spin-polarised): from 91 s (847 k-points, 2 steps) to 5.8 min (2,250 k-points, 5 steps) on 16 vCPUs, summing to 14 min.", "VASP, vdW-DF3-opt2 single point with band energies (2 atoms, 2,250 k-points, bands at 155 k-points, spin-polarised): 1.8 min on 16 vCPUs (Intel Xeon).", "Together these used 9.6 vCPU-hours."]}}